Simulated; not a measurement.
{"material": "GaN/In₀.₁₈₇₅Ga₀.₈₁₂₅N on ZnO(0001)", "family": "junctions of wurtzite nitrides and oxides", "design": {"substrate": "ZnO", "face": "0001", "first": "GaN", "second": "In0.1875Ga0.8125N"}, "junction": "GaN/In₀.₁₈₇₅Ga₀.₈₁₂₅N on ZnO(0001)", "substrate": "ZnO", "face": "0001", "method": "VASP 6.6.1, with our DFT code for larger cells. Each layer is strained to the substrate's lattice and relaxed in r²SCAN+rVV10. Its band edges are HSE06's, plus the shift that spin–orbit coupling gives the valence edge in r²SCAN. In the second layer, the runs without and with the coupling were repeated with a tighter solver, and the shift is from those. A superlattice of the two, relaxed in r²SCAN, lines them up. An alloy's conduction edge is the centre of its lowest unfolded valley. For the second layer, our DFT code then relaxed the small cell and several random ones of 256 atoms in r²SCAN+rVV10, under the same strain, and calculated their levels in HSE06. The random cells' mean edges take the place of the small cell's. They are lined up with that cell by the mean potential at their atoms. The two programs' energies are matched at the small cell's highest filled and lowest empty levels, and our DFT code's unfolded weights are scaled to match VASP's in the small cell. The superlattice, the spin–orbit shift and the structures that are shown are the small cell's.", "check_against_measurements": {"summary": "Against ten measured wurtzite junctions, all with GaN or ZnO as one side, changes in the barrier for holes were worse than predicting none. That comes from ScAlN on GaN, which missed a second-hand value (Jin et al., 2020, as quoted by Lonergan et al., 2026) by 0.79 eV. Our DFT code gives the same barrier within 0.01, and the cause is unchecked. Scandium was left out of these rules after that was seen. The other nine missed by 0.07 on average, where their measured barriers average only 0.11 and none is over 0.25, so they miss the bar too. Of four barriers for electrons, two came out at about half the measured value, and one at over twice it. Larger barriers are unchecked, and the gaps weren't scored.", "properties": {"barrier for electrons": {"bar": "missed, with only four measured junctions against the six needed, which were 0.18 eV off on barriers that average 0.33", "least_change_taken_as_resolved": "0.35 eV"}, "barrier for holes": {"bar": "missed, with an error in a change of 0.25 eV, or 0.09 without one junction with scandium, where predicting no change has 0.17 and the bar is half of that", "least_change_taken_as_resolved": "0.35 eV"}}, "failed": {"barrier for holes, counting one junction with scandium, which was then left out of the family": "an error in a change of 0.25 eV, against a bar of 0.09 and 0.17 for predicting no change"}}, "limits": "The atoms are at rest and the interfaces abrupt. Each layer is taken as coherent and uniform, whether or not it could be grown so. This method's gaps are mostly too small, by up to about 0.3 eV in cubic III–V compounds, 0.5 in cubic II–VI ones and 0.9 in ZnO, so it can close a narrow gap that is really open. On this polar face the layers' polarisation gives them fields. The barriers are the steps at the interfaces, without those. In the second layer, the small cell lines indium up in a chain, which tends to lift and split its top valence levels. That is why the edges are from larger cells. The splitting and the structures that are shown, the superlattice's too, have the chain, and aren't the random alloy's. The random cells' standard errors are only from the scatter between them, and their edges aren't known to have converged with their size. The line-up is the mean over two cuts of the alloy's cell, of which the first is shown. The check against measurements was made without the larger cells or the tighter solver, so it doesn't test those steps.", "definition": "A barrier is the step in energy that a carrier meets in passing from the first layer into the second, as the mean of the superlattice's two interfaces. For electrons it is the second layer's conduction edge less the first's, and for holes the first layer's valence edge less the second's.", "barriers_eV": {"HSE06": {"electrons": -0.437, "holes": -0.102}, "HSE06 with spin–orbit coupling": {"electrons": -0.437, "holes": -0.101}}, "alignment_as_calculated": "of type I, with both carriers in the second layer, though its smaller barrier is near enough to zero for the method's error to change the type", "fields_along_0001_in_the_superlattices_layers_MV_per_cm": [1.9, -1.5], "first_layer": {"material": "GaN", "cell": "four atoms", "unstrained_a_by_Vegards_law_A": 3.182, "mean_strain_in_plane_percent": 1.45, "strain_along_growth_axis_percent": -0.68, "mean_tensile_stress_in_plane_GPa": 6.2, "mean_bond_lengths_A": {"Ga–N": 1.961}, "band_gap_eV": {"HSE06": 3.035, "HSE06 with spin–orbit coupling": 3.036}, "HSE06_valleys_above_conduction_edge_eV": {"Γ": [0.0], "U": [2.31, 2.31, 2.31], "M": [3.06, 3.06, 3.06], "K": [3.4]}, "r2SCAN_splitting_of_top_two_valence_bands_eV": 0.08, "structure_before_relaxing": {"cell_A": [[3.228, 0.0, 0.0], [-1.614, 2.796, 0.0], [0.0, 0.0, 5.137]], "symbols": ["Ga", "N", "Ga", "N"], "positions_A": [[0.0, 1.864, 1.284], [0.0, 1.864, 3.21], [1.614, 0.932, 3.852], [1.614, 0.932, 0.642]]}, "structure_after_relaxing": {"cell_A": [[3.228, 0.0, 0.0], [-1.614, 2.796, 0.0], [0.0, 0.0, 5.146]], "symbols": ["Ga", "N", "Ga", "N"], "positions_A": [[0.0, 1.864, 1.273], [0.0, 1.864, 3.229], [1.614, 0.932, 3.846], [1.614, 0.932, 0.657]]}}, "second_layer": {"material": "In0.1875Ga0.8125N", "cell": "one special quasirandom structure of 32 atoms, and 6 random cells of 256 for its edges", "unstrained_a_by_Vegards_law_A": 3.25, "mean_strain_in_plane_percent": -0.68, "strain_along_growth_axis_percent": 0.55, "mean_tensile_stress_in_plane_GPa": -2.5, "mean_bond_lengths_A": {"Ga–N": 1.956, "In–N": 2.104}, "band_gap_eV": {"HSE06": 2.496, "HSE06 with spin–orbit coupling": 2.498}, "standard_errors_of_the_random_cells_mean_eV": {"valence_edge": 0.006, "conduction_edge": 0.004, "gap": 0.01}, "small_cells_HSE06_valleys_above_its_own_conduction_edge_eV": {"Γ": [0.0], "U": [2.51, 2.48, 2.51], "K": [3.51], "M": [3.6, 3.6, 3.6]}, "small_cells_r2SCAN_splitting_of_top_two_valence_bands_by_strain_and_its_low_symmetry_eV": 0.076, "small_cells_own_highest_level_above_the_valence_edge_eV": 0.084, "structure_before_relaxing": {"cell_A": [[6.456, 0.0, 0.0], [-3.228, 5.591, 0.0], [0.0, 0.0, 10.605]], "symbols": ["In", "N", "Ga", "N", "Ga", "N", "Ga", "N", "Ga", "N", "Ga", "N", "Ga", "N", "Ga", "N", "In", "N", "Ga", "N", "Ga", "N", "Ga", "N", "Ga", "N", "In", "N", "Ga", "N", "Ga", "N"], "positions_A": [[0.0, 1.864, 1.326], [0.0, 1.864, 3.314], [1.614, 0.932, 3.977], [1.614, 0.932, 0.663], [0.0, 1.864, 6.628], [0.0, 1.864, 8.617], [1.614, 0.932, 9.279], [1.614, 0.932, 5.965], [-1.614, 4.659, 1.326], [-1.614, 4.659, 3.314], [0.0, 3.727, 3.977], [0.0, 3.727, 0.663], [-1.614, 4.659, 6.628], [-1.614, 4.659, 8.617], [0.0, 3.727, 9.279], [0.0, 3.727, 5.965], [3.228, 1.864, 1.326], [3.228, 1.864, 3.314], [4.842, 0.932, 3.977], [4.842, 0.932, 0.663], [3.228, 1.864, 6.628], [3.228, 1.864, 8.617], [4.842, 0.932, 9.279], [4.842, 0.932, 5.965], [1.614, 4.659, 1.326], [1.614, 4.659, 3.314], [3.228, 3.727, 3.977], [3.228, 3.727, 0.663], [1.614, 4.659, 6.628], [1.614, 4.659, 8.617], [3.228, 3.727, 9.279], [3.228, 3.727, 5.965]]}, "structure_after_relaxing": {"cell_A": [[6.456, 0.0, 0.0], [-3.228, 5.591, 0.0], [0.0, 0.0, 10.62]], "symbols": ["In", "N", "Ga", "N", "Ga", "N", "Ga", "N", "Ga", "N", "Ga", "N", "Ga", "N", "Ga", "N", "In", "N", "Ga", "N", "Ga", "N", "Ga", "N", "Ga", "N", "In", "N", "Ga", "N", "Ga", "N"], "positions_A": [[0.0, 1.859, 1.363], [-0.0, 1.861, 3.505], [1.626, 0.909, 4.06], [1.599, 0.827, 0.518], [0.0, 1.869, 6.627], [-0.0, 1.875, 8.596], [1.606, 0.919, 9.224], [1.617, 0.915, 6.024], [-1.598, 4.676, 1.266], [-1.516, 4.725, 3.245], [-0.0, 3.762, 4.002], [0.0, 3.82, 0.589], [-1.601, 4.654, 6.682], [-1.606, 4.649, 8.62], [-0.0, 3.734, 9.262], [-0.0, 3.74, 5.979], [3.228, 1.845, 1.311], [3.228, 1.756, 3.435], [4.83, 0.909, 4.06], [4.857, 0.827, 0.518], [3.228, 1.85, 6.681], [3.228, 1.866, 8.64], [4.85, 0.919, 9.224], [4.839, 0.915, 6.024], [1.598, 4.676, 1.266], [1.516, 4.725, 3.245], [3.228, 3.764, 4.021], [3.228, 3.836, 0.613], [1.601, 4.654, 6.682], [1.606, 4.649, 8.62], [3.228, 3.744, 9.26], [3.228, 3.728, 6.144]]}}, "superlattice_before_relaxing": {"cell_A": [[6.456, 0.0, 0.0], [-3.228, 5.591, 0.0], [0.0, 0.0, 31.367]], "symbols": ["Ga", "N", "Ga", "N", "Ga", "N", "Ga", "N", "Ga", "N", "Ga", "N", "Ga", "N", "Ga", "N", "Ga", "N", "Ga", "N", "Ga", "N", "Ga", "N", "Ga", "N", "Ga", "N", "Ga", "N", "Ga", "N", "Ga", "N", "Ga", "N", "Ga", "N", "Ga", "N", "Ga", "N", "Ga", "N", "Ga", "N", "Ga", "N", "In", "N", "Ga", "N", "Ga", "N", "Ga", "N", "Ga", "N", "Ga", "N", "Ga", "N", "Ga", "N", "In", "N", "Ga", "N", "Ga", "N", "Ga", "N", "Ga", "N", "In", "N", "Ga", "N", "Ga", "N", "In", "N", "Ga", "N", "Ga", "N", "Ga", "N", "In", "N", "Ga", "N", "Ga", "N", "In", "N"], "positions_A": [[-0.0, 1.864, 1.273], [0.0, 1.864, 3.229], [1.614, 0.932, 3.846], [1.614, 0.932, 0.657], [-0.0, 1.864, 6.419], [0.0, 1.864, 8.375], [1.614, 0.932, 8.992], [1.614, 0.932, 5.802], [-0.0, 1.864, 11.564], [0.0, 1.864, 13.521], [1.614, 0.932, 14.137], [1.614, 0.932, 10.948], [-1.614, 4.659, 1.273], [-1.614, 4.659, 3.229], [-0.0, 3.727, 3.846], [-0.0, 3.727, 0.657], [-1.614, 4.659, 6.419], [-1.614, 4.659, 8.375], [-0.0, 3.727, 8.992], [-0.0, 3.727, 5.802], [-1.614, 4.659, 11.564], [-1.614, 4.659, 13.521], [-0.0, 3.727, 14.137], [-0.0, 3.727, 10.948], [3.228, 1.864, 1.273], [3.228, 1.864, 3.229], [4.842, 0.932, 3.846], [4.842, 0.932, 0.657], [3.228, 1.864, 6.419], [3.228, 1.864, 8.375], [4.842, 0.932, 8.992], [4.842, 0.932, 5.802], [3.228, 1.864, 11.564], [3.228, 1.864, 13.521], [4.842, 0.932, 14.137], [4.842, 0.932, 10.948], [1.614, 4.659, 1.273], [1.614, 4.659, 3.229], [3.228, 3.727, 3.846], [3.228, 3.727, 0.657], [1.614, 4.659, 6.419], [1.614, 4.659, 8.375], [3.228, 3.727, 8.992], [3.228, 3.727, 5.802], [1.614, 4.659, 11.564], [1.614, 4.659, 13.521], [3.228, 3.727, 14.137], [3.228, 3.727, 10.948], [0.0, 1.859, 16.799], [-0.0, 1.861, 18.942], [1.626, 0.909, 19.497], [1.599, 0.827, 15.955], [0.0, 1.869, 22.064], [-0.0, 1.875, 24.033], [1.606, 0.919, 24.661], [1.617, 0.915, 21.461], [-1.598, 4.676, 16.703], [-1.516, 4.725, 18.682], [-0.0, 3.762, 19.439], [0.0, 3.82, 16.026], [-1.601, 4.654, 22.119], [-1.606, 4.649, 24.057], [-0.0, 3.734, 24.698], [-0.0, 3.74, 21.416], [3.228, 1.845, 16.748], [3.228, 1.756, 18.872], [4.83, 0.909, 19.497], [4.857, 0.827, 15.955], [3.228, 1.85, 22.117], [3.228, 1.866, 24.076], [4.85, 0.919, 24.661], [4.839, 0.915, 21.461], [1.598, 4.676, 16.703], [1.516, 4.725, 18.682], [3.228, 3.764, 19.458], [3.228, 3.836, 16.049], [1.601, 4.654, 22.119], [1.606, 4.649, 24.057], [3.228, 3.744, 24.697], [3.228, 3.728, 21.581], [0.0, 1.859, 27.42], [-0.0, 1.861, 29.563], [1.626, 0.909, 30.117], [1.599, 0.827, 26.575], [-1.598, 4.676, 27.323], [-1.516, 4.725, 29.302], [-0.0, 3.762, 30.059], [0.0, 3.82, 26.646], [3.228, 1.845, 27.368], [3.228, 1.756, 29.492], [4.83, 0.909, 30.117], [4.857, 0.827, 26.575], [1.598, 4.676, 27.323], [1.516, 4.725, 29.302], [3.228, 3.764, 30.078], [3.228, 3.836, 26.67]]}, "superlattice_after_relaxing": {"cell_A": [[6.456, 0.0, 0.0], [-3.228, 5.591, 0.0], [0.0, 0.0, 31.367]], "symbols": ["Ga", "N", "Ga", "N", "Ga", "N", "Ga", "N", "Ga", "N", "Ga", "N", "Ga", "N", "Ga", "N", "Ga", "N", "Ga", "N", "Ga", "N", "Ga", "N", "Ga", "N", "Ga", "N", "Ga", "N", "Ga", "N", "Ga", "N", "Ga", "N", "Ga", "N", "Ga", "N", "Ga", "N", "Ga", "N", "Ga", "N", "Ga", "N", "In", "N", "Ga", "N", "Ga", "N", "Ga", "N", "Ga", "N", "Ga", "N", "Ga", "N", "Ga", "N", "In", "N", "Ga", "N", "Ga", "N", "Ga", "N", "Ga", "N", "In", "N", "Ga", "N", "Ga", "N", "In", "N", "Ga", "N", "Ga", "N", "Ga", "N", "In", "N", "Ga", "N", "Ga", "N", "In", "N"], "positions_A": [[-0.0, 1.865, 1.258], [-0.0, 1.864, 3.22], [1.61, 0.933, 3.862], [1.615, 0.914, 0.661], [-0.0, 1.861, 6.43], [0.0, 1.861, 8.375], [1.615, 0.932, 8.988], [1.611, 0.932, 5.808], [0.0, 1.87, 11.547], [0.0, 1.877, 13.496], [1.609, 0.92, 14.085], [1.616, 0.934, 10.937], [-1.6, 4.659, 1.321], [-1.605, 4.659, 3.261], [-0.0, 3.72, 3.871], [-0.0, 3.74, 0.63], [-1.616, 4.658, 6.421], [-1.615, 4.66, 8.367], [-0.0, 3.728, 8.979], [-0.0, 3.722, 5.815], [-1.615, 4.654, 11.538], [-1.616, 4.651, 13.48], [0.0, 3.744, 14.116], [-0.0, 3.729, 10.923], [3.228, 1.844, 1.302], [3.228, 1.852, 3.249], [4.845, 0.933, 3.862], [4.841, 0.914, 0.661], [3.228, 1.862, 6.421], [3.228, 1.862, 8.368], [4.841, 0.932, 8.988], [4.845, 0.932, 5.808], [3.228, 1.871, 11.556], [3.228, 1.879, 13.511], [4.847, 0.92, 14.085], [4.84, 0.934, 10.937], [1.6, 4.659, 1.321], [1.605, 4.659, 3.261], [3.228, 3.722, 3.853], [3.228, 3.728, 0.796], [1.615, 4.658, 6.421], [1.615, 4.66, 8.367], [3.228, 3.726, 8.979], [3.228, 3.725, 5.804], [1.615, 4.654, 11.538], [1.616, 4.651, 13.48], [3.228, 3.751, 14.135], [3.228, 3.726, 10.923], [0.0, 1.863, 16.821], [0.0, 1.863, 18.963], [1.626, 0.912, 19.514], [1.602, 0.827, 15.997], [-0.0, 1.87, 22.068], [0.0, 1.875, 24.032], [1.606, 0.919, 24.648], [1.616, 0.917, 21.474], [-1.596, 4.678, 16.74], [-1.514, 4.727, 18.713], [0.0, 3.762, 19.458], [-0.0, 3.826, 16.063], [-1.601, 4.654, 22.121], [-1.606, 4.649, 24.055], [0.0, 3.735, 24.688], [-0.0, 3.74, 21.429], [3.228, 1.847, 16.78], [3.228, 1.758, 18.9], [4.83, 0.912, 19.514], [4.854, 0.827, 15.997], [3.228, 1.851, 22.12], [3.228, 1.866, 24.075], [4.85, 0.919, 24.648], [4.839, 0.917, 21.474], [1.596, 4.678, 16.74], [1.514, 4.727, 18.713], [3.228, 3.766, 19.473], [3.228, 3.84, 16.1], [1.601, 4.654, 22.121], [1.606, 4.649, 24.055], [3.228, 3.744, 24.687], [3.228, 3.728, 21.592], [0.0, 1.86, 27.389], [-0.0, 1.863, 29.528], [1.625, 0.909, 30.073], [1.6, 0.826, 26.56], [-1.598, 4.675, 27.3], [-1.515, 4.724, 29.274], [-0.0, 3.762, 30.021], [-0.0, 3.82, 26.631], [3.228, 1.846, 27.339], [3.228, 1.757, 29.461], [4.831, 0.909, 30.073], [4.856, 0.826, 26.56], [1.597, 4.675, 27.3], [1.515, 4.724, 29.274], [3.228, 3.764, 30.038], [3.228, 3.837, 26.655]]}, "run_times": ["r²SCAN+rVV10 relaxation of the 32-atom cell in our DFT code (32 atoms): 17 s on 16 vCPUs (AMD EPYC).", "HSE06 levels of the 32-atom cell in our DFT code (32 atoms): 32 s on 16 vCPUs (Intel Xeon).", "r²SCAN+rVV10 relaxation of a random cell of 256 atoms in our DFT code, 6 runs (256 atoms): 189 to 522 s each on 32 vCPUs (AMD EPYC, Intel Xeon).", "HSE06 levels of a random cell of 256 atoms in our DFT code, 6 runs (256 atoms): 136 to 535 s each on 32 vCPUs (AMD EPYC, Intel Xeon)."]}